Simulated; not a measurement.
{"formula": "AuSn3Sb2", "space_group": "Immm", "property": "electric field gradients and quadrupole couplings", "method": {"name": "r²SCAN+rVV10", "program": "dft", "known_error": "These runs use's own PAW data, which differ from the ground state's."}, "notes": ["The gradients are for atoms at rest. Vzz is the tensor's principal value of largest size. A coupling is the size of eQVzz/h, for the isotope's tabulated quadrupole moment Q (Stone, IAEA, INDC(NDS)-0833, 2021). A site's number counts its element's sites in the structure's order.", "Spin–orbit coupling is left out, which can move the gradients at and beside Au, Sn and Sb. In our tests it moved some heavy elements' by next to nothing, and Bi's in Bi₂Se₃ by over half."], "caution": "Some of these results are doubtful; see the notes after them.", "structure": {"cell": {"a": 3.305, "b": 5.239, "c": 17.789}, "sites": [["Au", "2a", 0, 0, 0], ["Sn", "2c", 0.5, 0.5, 0], ["Sn", "4i", 0, 0, 0.1541], ["Sb", "4i", 0, 0, 0.3269]], "relaxed_in": "r²SCAN+rVV10", "starting_structure": "a calculated one from the Alexandria database"}, "values": {"sites": {"Au": {"Vzz_1e21_V_per_m2": -13.4, "asymmetry": 0.41, "Vzz_axis": "along c (towards a neighbouring Sn)", "isotope": "197Au", "quadrupole_coupling_size_MHz": 178, "highest_NQR_line_MHz": 91.3}, "Sn1": {"Vzz_1e21_V_per_m2": -2.74, "asymmetry": 0.18}, "Sn2": {"Vzz_1e21_V_per_m2": -13.2, "asymmetry": 0.08}, "Sb": {"Vzz_1e21_V_per_m2": -13.4, "asymmetry": 0.86, "isotope": "121Sb", "quadrupole_coupling_size_MHz": 176, "highest_NQR_line_MHz": 47.7}}}, "ground_state": {"method": "r²SCAN+rVV10", "program": "dft", "energy_above_hull_meV_per_atom": 129, "magnetic_order": "none"}, "notes_on_the_results": {"notes": ["By Löwdin's projections in the DFT code, Au's d orbitals hold 9.67 electrons, and dxy + dx²−y² − (dxz + dyz)/2 − dz² is +0.05, with z along the axis of Vzz. These counts move charge from anions to cations, so they compare only between sites with like neighbours, and to about 0.03 electron. A positive imbalance makes Vzz more positive, but uneven p orbitals, which aren't counted, often outweigh it.", "The gradient at Au is less sure than the known error says. Those of linear gold(I) were 11 to 38% too small, and those of square-planar gold(III) up to 1.9 mm/s off, most of all where the measured one is near zero.", "At Sn1, Sn2 and Sb, a coarser mesh of k-points may change the gradient by up to a quarter, or by 0.04 × 10²¹ V/m² where it is small.", "Where the asymmetry is near 1, Vzz's sign and axis say little."]}, "run_times": {"this_property": ["r²SCAN+rVV10 single point with electric field gradients (6 atoms, 3,125 k-points): 2.5 min on 4 vCPUs (Intel Xeon).", "r²SCAN+rVV10 single point with electric field gradients on a coarser k-mesh as a check (6 atoms, 1,280 k-points): 58 s on 4 vCPUs (Intel Xeon).", "r²SCAN+rVV10 single point (6 atoms, 560 k-points): 32 s on 4 vCPUs (Intel Xeon).", "Together these used 16 vCPU-minutes."]}}